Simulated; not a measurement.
{"formula": "CaY2F8", "space_group": "P4/mmm", "property": "relaxed structure and formation energy", "method": {"name": "r²SCAN", "program": "dft", "known_error": "On oxides and halides in our tests, it missed measured formation enthalpies by 0.07 eV per atom and volumes by 1% on average. Its competing phases and elements may have used any of our builds. Put on one zero, their energies agreed within 0.13 meV per atom in nine of ten, but about one magnetic run in fifty ended in another state."}, "notes": ["A learned potential took the relaxation's first steps, and DFT finished it. No distortion of lower symmetry was looked for, except any that an order of spins or orbitals brings, so the crystal may be unstable against one.", "The hull is built from a list of measured and predicted phases of these elements, in the same method. Most of those were relaxed by a learned potential and then loosely by DFT, which in a few left the potential's cell as it was.", "In our tests the cohesive energies of 22 transition metals missed by 0.4 eV per atom on average, and a compound carries its elements' errors in proportion.", "The formation energy is relative to fcc Ca, hcp Y (ferromagnetic in r²SCAN, unlike the real metal; the moments lower that metal by about 40 meV per Y atom) and F₂ molecules.", "The gap of a halide in r²SCAN is typically 25 to 35% too narrow, by our tests."], "values": {"formation_energy_eV_per_atom": -4.34, "energy_above_hull_meV_per_atom": 80, "cohesive_energy_eV_per_atom": 5.92, "band_gap_eV": 7.63, "gap_is_direct": true, "least_direct_gap_eV": 7.63, "density_g_per_cm3": 3.88, "volume_Å3_per_atom": 14.37, "magnetic_order": "none", "dimensions_of_bonding": 3, "is_polar": false, "nearest_neighbours_Å": {"Y–F": 2.28, "Ca–F": 2.36}, "neighbours": {"Ca": "8 F at 2.36 Å [CaF₈ cube]", "Y": "8 F at 2.28 Å [YF₈ cube]", "F": "2 Y at 2.28 Å and 1 Ca at 2.36 Å"}, "shortest_distances_of_other_pairs_Å": {"Y–Y": 3.8, "Ca–Y": 3.84}, "lowest_mixture_of_other_formulas": [{"formula": "YF3", "space_group": "Pnma", "share_of_atoms": 0.727, "formation_energy_eV_per_atom": -4.486, "structure_is_from": "the Materials Project"}, {"formula": "CaF2", "space_group": "Fm-3m", "share_of_atoms": 0.273, "formation_energy_eV_per_atom": -4.245, "structure_is_from": "the Materials Project"}], "energy_above_that_mixture_meV_per_atom": 80}, "structure": {"cell": {"a": 5.368, "c": 5.488}, "sites": [["Ca", "1a", 0, 0, 0], ["Y", "2e", 0, 0.5, 0.5], ["F", "8r", 0.2415, 0.2415, 0.27]], "relaxed_in": "r²SCAN", "before_relaxation": {"source": "a calculated one from the Alexandria database", "space_group": "P4/mmm", "cell": {"a": 5.431, "c": 5.562}, "sites": [["Ca", "1a", 0, 0, 0], ["Y", "2e", 0, 0.5, 0.5], ["F", "8r", 0.2413, 0.2413, 0.2706]]}}, "notes_on_the_results": {"notes": ["Through its 8 F, Ca shares edges with 8 Y. Through its 8 F, Y shares edges with 4 Ca and 4 Y.", "Another structure of this formula, one built by analogy with a form of BaY₂F₈, in space group C2/m, lies 16 meV per atom below the crystal. That structure has a formation energy of −4.356 eV per atom and 12.6 Å³ per atom, and is listed with 11 atoms in its primitive cell. On its own mesh of k-points, that structure's gap is 7.8 eV in r²SCAN.", "No moments survive from a start with parallel spins.", "The band gap is direct, at Γ."]}, "run_times": {"relaxation_and_ground_state": ["The learned potential PET-MAD, first guess at the structure, which DFT may not use (11 atoms): 9 s on 4 vCPUs (AMD EPYC).", "r²SCAN single point, 2 runs (11 atoms): 6 s (54 k-points, spin-polarised) and 7 s (250 k-points) on 4 vCPUs (Intel Xeon).", "r²SCAN relaxation (11 atoms, 54 k-points, 5 steps): 6 s on 4 vCPUs (Intel Xeon).", "r²SCAN single point with band energies, 2 runs (11 atoms, 54 k-points): 5 s (bands at 3 k-points) and 7 s (bands at 58 k-points) on 4 vCPUs (Intel Xeon).", "Together these used 2.7 vCPU-minutes."]}}